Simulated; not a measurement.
{"formula": "Pd3CuAg2", "space_group": "Cmmm", "property": "optical response and colour of a metal", "method": {"name": "r²SCAN", "program": "dft", "known_error": "In our tests on 21 metals, its reflectance near 633 nm missed the measured one by 4 percentage points in the median, but by 19 to 28 in copper, TiN and AuAl₂, and in an earlier test by 38 in VN."}, "notes": ["The spectrum is that of independent particles, without local fields or spin–orbit coupling. The free electrons' damping isn't calculated, but taken as 0.1 eV. The transitions between bands are smeared by 0.1 eV, and their lifetimes, which would smooth peaks and dips, are left out.", "A reflectance is a flat surface's at normal incidence, and the colour is that of its mirror reflection in daylight. They and ε are means over polarisations. The film is free-standing and has that mean ε, and the sunlight is AM1.5G. The sphere is far smaller than the wavelength, and a value for a range is a mean over photon energy.", "r²SCAN puts the filled d bands of Ag too high, so any transitions from them begin too low, in a true metal by some tenths of an eV.", "The lowest plasmon is taken as the first energy at which ε₁ rises through zero with an ε₂ under 2, or under 5 if that zero is sharp."], "structure": {"cell": {"a": 3.961, "b": 11.926, "c": 7.68}, "sites": [["Pd", "4k", 0, 0, 0.2405], ["Pd", "8n", 0, 0.33, 0.2332], ["Cu", "4i", 0, 0.1685, 0], ["Ag", "2b", 0.5, 0, 0], ["Ag", "2c", 0.5, 0, 0.5], ["Ag", "4j", 0, 0.1669, 0.5]], "relaxed_in": "r²SCAN", "starting_structure": "a calculated one from the Alexandria database"}, "values": {"unscreened_plasma_energy_of_free_electrons_eV": 6.52, "least_unscreened_plasma_energy_over_polarisations_eV": 6.2, "polarisation_of_plasmon_and_onset": "none, as they are those of the mean ε", "lowest_plasmon_eV": null, "interband_onset_eV": null, "reflectance_percent": {"450 nm": 51, "550 nm": 58, "633 nm": 62, "650 nm": 63}, "permittivity_at_633_nm": {"ε1": -8.3, "ε2": 15}, "interband_ε2": {"0.5 eV": 8.4, "0.75 eV": 15, "1 eV": 20, "1.25 eV": 19, "1.5 eV": 18, "2 eV": 14, "3 eV": 9.7, "5 eV": 4.8}, "plasmonic_quality_−ε1/ε2_at_633_nm": 0.55, "colour_CIELAB": {"L*": 81, "a*": 1, "b*": 7, "C*": 7}, "sunlight_absorbed_by_an_opaque_piece_percent": 34, "daylight_through_a_10_nm_film_percent": 32, "width_of_hyperbolic_range_eV": 0.0, "absorption_of_a_small_sphere_in_water_um2_per_um3": {"400 to 700 nm": 22, "700 to 1350 nm": 5.6}, "mean_interband_ε2_from_800_to_2500_nm": 17}, "ground_state": {"method": "r²SCAN", "program": "dft", "energy_above_hull_meV_per_atom": 37, "magnetic_order": "none"}, "notes_on_the_results": {"notes": ["The free electrons' plasma energy is 6.52 eV (6.7 along a, 6.7 along b and 6.2 along c). The mean ε₁ first rises through zero at 6.96 eV, but with an ε₂ of 2.4 that is too damped to count as a plasmon. With such a loss a zero counts only if its width is under a fifth of its energy, and this one's width is 4.18 eV. The mean ε has no plasmon up to 24 eV.", "Up to 8 eV, the mean ε₂ of the transitions between bands has a local peak of 20 at 1.1 eV. It is already over 1 at 0.3 eV, the lowest energy that is looked at, so no onset is given.", "At 633 nm, depending on the polarisation, it reflects 64% along a, 64% along b and 59% along c, a contrast of 4 points by the unrounded values.", "The absorption of a small sphere of it in water has no strong, clear peak between 0.5 and 5 eV, but rises to 100 μm² per μm³ by 5 eV. The sphere's plasmon needs ε₁ near −3.5 and a small ε₂.", "From 6.94 eV to 7.02 eV, ε₁ is negative for one polarisation and positive for another. But to count as hyperbolic it has to be larger in size than ε₂ in both, and no such range is 0.05 eV wide. Within that stretch it comes nearest at 6.98 eV, where ε is 0.05 + 2.4i along a, 0.05 + 2.4i along b and −0.04 + 2.4i along c."]}, "run_times": {"this_property": ["r²SCAN single point with independent-particle optics (12 atoms, 324 k-points, 199 bands, k·p interpolation between the k-points): 6.5 min on 4 vCPUs (Intel Xeon)."]}}